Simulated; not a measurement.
{"formula": "Nb3P", "space_group": "I-4", "property": "surface energy and work function", "of": {"face": "(1 0 0)", "termination": "Nb, with P at 0.10 Å and Nb at 0.29 Å beneath it as cut"}, "method": {"name": "r²SCAN on a slab", "program": "dft", "known_error": "In our r²SCAN tests, work functions were 0.2 eV too low on average and up to 0.7 (37 faces of 16 crystals), and five elements' mean surface energies within 21% of measurement; compounds' are untested."}, "notes": ["The surface stress is rough: in our test on one face of a metal, it went from 0.8 to 1.9 N/m with the mesh and the thickness.", "The cut breaks 34.8 Nb–Nb (2.89 to 3.20 Å) and 19.3 Nb–P (2.55 to 2.86 Å) bonds per nm², for the two new faces together.", "The slab is bare and stoichiometric. A learned potential (PET-OMat) chose its cut and starting positions, from which r²SCAN relaxed it. A reconstruction may have been missed, and no other thickness was tried.", "The remaining notes are on the crystal's structure and ground state.", "A real form can lie above another if it is made at high pressure or temperature. DFT can also misrank two forms, as r²SCAN puts rutile above anatase, and hcp Co above bcc."], "structure": {"cell": {"a": 10.195, "c": 5.073}, "sites": [["Nb", "8g", 0.0166, 0.1418, 0.2356], ["Nb", "8g", 0.0841, 0.5984, 0.0068], ["Nb", "8g", 0.1885, 0.7171, 0.5073], ["P", "8g", 0.0299, 0.2075, 0.7345]], "relaxed_in": "r²SCAN", "starting_structure": "a calculated one from the Materials Project", "slab": {"atoms": 48, "thickness_A": 15.3, "surface_cell": {"a": 5.07, "b": 10.2, "gamma": 90.0}}}, "values": {"surface_energy_J_per_m2": 2.37, "work_function_eV": 3.8, "tensile_surface_stress_averaged_over_directions_N_per_m": 3.6, "outer_atoms_move_out_from_slab_middle_A": {"Nb": -0.29}}, "ground_state": {"method": "r²SCAN", "program": "dft", "energy_above_hull_meV_per_atom": 28, "magnetic_order": "none"}, "notes_on_the_results": {"notes": ["The remaining notes are on the crystal's structure and ground state.", "The crystal lies 28 meV per atom above another structure of this formula, one from the Materials Project in space group P4_2/n."]}, "run_times": {"this_property": ["The learned potential PET-OMat, first guess at the structure, which DFT may not use (16 atoms): 10 s on 4 vCPUs (AMD EPYC).", "The learned potential PET-OMat, screening and relaxations of candidate slabs, 3 runs (at most 112 atoms): from 67 s (1 face) to 3.6 min (14 faces) on 16 vCPUs, summing to 6.5 min.", "r²SCAN relaxation in a fixed cell, 2 runs (cell with vacuum, 7 steps): 6 s (32 atoms, 64 k-points) and 7 s (48 atoms, 25 k-points) on one H100 GPU.", "r²SCAN single point, 2 runs (cell with vacuum): 5 s (32 atoms, 121 k-points) and 7 s (48 atoms, 64 k-points) on one H100 GPU.", "r²SCAN single point (16 atoms, 1,089 k-points): 2.5 min on 16 vCPUs (Intel Xeon).", "r²SCAN single point, 2 runs (16 atoms): 3.0 min (858 k-points) and 3.5 min (960 k-points) on 4 vCPUs (Intel Xeon 6975P-C).", "r²SCAN relaxation in a fixed cell, 2 runs (48 atoms, cell with vacuum): 2.1 min (32 k-points, 8 steps) and 2.1 min (25 k-points, 7 steps) on 16 vCPUs (AMD EPYC).", "r²SCAN single point, 2 runs (48 atoms, cell with vacuum): 1.7 min (66 k-points) and 2.0 min (64 k-points) on 16 vCPUs (AMD EPYC).", "Together these used 5.0 vCPU-hours and 25 s of an H100.", "These runs were for 4 cuts of its faces together."]}}